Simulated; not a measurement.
{"formula": "ScMgPd2Ga2", "space_group": "P-3m1", "property": "orbital make-up of the electronic states", "method": {"name": "r²SCAN, with Löwdin's projections of the states", "program": "our DFT code", "known_error": "In our tests on 61 crystals, our DFT code and VASP agreed within 0.05 eV on a centre and 1 point on a share nine times in ten, but another choice of orbitals often changes a share by 10 to 60% of itself, and typically moves a centre by 0.1 eV, or by 0.3 for an early metal's d and 0.7 for a metal's p."}, "notes": ["Our DFT code projects the states on free atoms' orbitals, made orthogonal by Löwdin's method, and our own script averages over energy, so counts and shares are approximate.", "A shell's centre is the mean energy of the middle 80% of its filled states, over all its element's atoms, and its marks are the means around their 10% and 90% points. Its count includes its share of the bonds, so a formally empty shell has one too.", "Energies are from the Fermi level, and states are counted down to −12 eV, or −17 for Sc 3d, Ga 4s and Ga 4p. A shell may have gaps between its marks, so its centre is a mean and needn't be a level. Weight in a distant band can pull a mark far out, and the centre too.", "Densities of states are of both spins, and are converged to about 5%, except beside narrow peaks and in dips. Those at the Fermi level are averaged over about 0.1 eV, so beside a steep edge they take in its tail.", "The rest of the states lies in shells that aren't named, such as most elements' outer s, or in no orbital, as between the atoms. Most metals' empty p shells aren't projected on, so their neighbours' counts and shares take in part of that weight.", "The d shell of Sc is wide enough to take in part of the neighbours' states, so its weight in the filled states and at the Fermi level can be too high."], "structure": {"cell": {"a": 4.376, "c": 6.055}, "sites": [["Sc", "1a", 0, 0, 0], ["Mg", "1b", 0, 0, 0.5], ["Pd", "2d", "1/3", "2/3", 0.2623], ["Ga", "2d", "1/3", "2/3", 0.7453]], "relaxed_in": "r²SCAN", "starting_structure": "a calculated one from the Alexandria database"}, "values": {"filled_shells": {"Sc 3d": {"electrons_per_atom": 1.8, "centre_eV": -2.07, "lower_mark_eV": -5.7, "upper_mark_eV": -0.2}, "Pd 4d": {"electrons_per_atom": 9.3, "centre_eV": -3.53, "lower_mark_eV": -4.8, "upper_mark_eV": -2.2}, "Ga 4s": {"electrons_per_atom": 1.3, "centre_eV": -6.66, "lower_mark_eV": -8.4, "upper_mark_eV": -1.7}, "Ga 4p": {"electrons_per_atom": 2.6, "centre_eV": -2.86, "lower_mark_eV": -5.6, "upper_mark_eV": -0.4}}, "states_at_the_fermi_level_per_eV_per_atom": 0.44, "mean_states_per_eV_per_atom_in_ranges_from_the_fermi_level": {"−1.5 to 0 eV": 0.44, "−0.3 to 0 eV": 0.46, "0 to 0.3 eV": 0.46, "0 to 1.5 eV": 0.44}, "shares_at_the_fermi_level_percent": {"Ga 4p": 40, "Sc 3d": 31, "Pd 4d": 16, "Ga 4s": 4, "the rest": 9}, "states_at_the_fermi_level_per_eV_per_atom_of_its_element": {"Sc 3d": 0.83, "Pd 4d": 0.21, "Ga 4s": 0.049, "Ga 4p": 0.53}}, "ground_state": {"method": "r²SCAN", "program": "our DFT code", "energy_above_hull_meV_per_atom": 48, "magnetic_order": "none"}, "notes_on_the_results": {"notes": ["Within 1.5 eV of the Fermi level the density of states, per eV and atom and averaged over about 0.1 eV, is highest (0.50) at −1.25 eV. Within 1.5 eV of the Fermi level it is lowest (0.38) at +1.20 eV."]}, "run_times": {"this_property": ["Our DFT code, r²SCAN single point with density of states (6 atoms, 486 k-points, 3,179-point k-mesh for the density of states): 34 s on 4 vCPUs (AMD EPYC)."]}}